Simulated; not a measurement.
{"formula": "Mo3Sn", "space_group": "Pm-3n", "property": "relaxed structure and formation energy", "method": {"name": "r²SCAN", "program": "dft", "known_error": "On alloys and other crystals with few anions or none in our tests, it missed measured formation enthalpies by 0.05 eV per atom and volumes by 1.5% on average."}, "notes": ["A learned potential took the relaxation's first steps, and DFT finished it. No distortion of lower symmetry was looked for, except any that an order of spins or orbitals brings, so the crystal may be unstable against one.", "The values with spin–orbit coupling rest on a further run, with no atom moved. All the others leave it out.", "The hull is built from a list of measured and predicted phases of these elements, in the same method. Most of those were relaxed by a learned potential and then loosely by DFT, which in a few left the potential's cell as it was.", "In our tests the cohesive energies of 22 transition metals missed by 0.4 eV per atom on average, and a compound carries its elements' errors in proportion.", "The states at the Fermi level are averaged over about 0.1 eV.", "The formation energy is relative to bcc Mo and grey Sn.", "r²SCAN puts grey tin, the reference for Sn, about 0.1 eV per atom too far below white tin, the metal (against the real difference in Mehl et al., arXiv:2010.07168). So a metal's formation energy can be about 0.1 eV too high for each Sn atom, as our fit to measured intermetallics also finds, with a wide scatter. That changes its energy above the hull only where elemental Sn is a competing phase."], "values": {"formation_energy_eV_per_atom": 0.055, "energy_above_hull_meV_per_atom": 55, "cohesive_energy_eV_per_atom": 4.98, "band_gap_eV": 0.0, "states_at_fermi_level_per_eV_per_atom": 0.55, "unenhanced_sommerfeld_coefficient_mJ_per_K2_per_mol_of_atoms": 1.31, "density_g_per_cm3": 10.22, "volume_Å3_per_atom": 16.51, "magnetic_order": "none", "formation_energy_with_spin_orbit_eV_per_atom": 0.056, "band_gap_with_spin_orbit_eV": 0.0, "states_at_fermi_level_with_spin_orbit_per_eV_per_atom": 0.55, "dimensions_of_bonding": 3, "is_polar": false, "nearest_neighbours_Å": {"Mo–Mo": 2.55, "Mo–Sn": 2.85}, "neighbours": {"Mo": "10 Mo (2 at 2.55 and 8 at 3.12 Å) and 4 Sn at 2.85 Å", "Sn": "12 Mo at 2.85 Å [icosahedron]"}, "lowest_mixture_of_other_formulas": [{"formula": "Mo", "share_of_atoms": 0.75}, {"formula": "Sn", "share_of_atoms": 0.25}], "energy_above_that_mixture_meV_per_atom": 55}, "structure": {"cell": {"a": 5.093}, "sites": [["Mo", "6c", 0.25, 0, 0.5], ["Sn", "2a", 0, 0, 0]], "relaxed_in": "r²SCAN", "before_relaxation": {"source": "a calculated one from the Materials Project", "space_group": "Pm-3n", "cell": {"a": 5.1}, "sites": [["Mo", "6c", 0.25, 0, 0.5], ["Sn", "2a", 0, 0, 0]]}}, "notes_on_the_results": {"notes": ["Learned potentials relaxed some other structures of this formula and put them higher, and DFT didn't calculate them. The nearest is in space group Cmmm, and is estimated to lie about 275 meV per atom higher.", "The relaxed crystal is itself among the listed phases, one from the Materials Project, and the Materials Project or the COD lists a sample in its space group.", "No lower state came from starting with parallel spins."]}, "run_times": {"relaxation_and_ground_state": ["r²SCAN single point, 5 runs (8 atoms): from 2 s (256 k-points, light settings) to 12 s (256 k-points, spin-polarised, light settings) on 4 vCPUs (AMD EPYC), summing to 35 s.", "r²SCAN relaxation (8 atoms, 250 k-points, 4 steps): 13 s on 4 vCPUs (AMD EPYC).", "r²SCAN single point with band energies, 2 runs (8 atoms, 500 k-points, bands at 78 k-points): 11 to 12 s each on 4 vCPUs (AMD EPYC).", "r²SCAN single point with density of states (8 atoms, 128 k-points, 1,024-point k-mesh for the density of states): 5 s on 4 vCPUs (Intel Xeon 6975P-C).", "r²SCAN+SOC single point with density of states (8 atoms, 128 k-points, 1,024-point k-mesh for the density of states): 15 s on 16 vCPUs (AMD EPYC).", "Together these used 9.1 vCPU-minutes."]}}